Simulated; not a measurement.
{"formula": "CsYCdSe3", "space_group": "Cmcm", "property": "point defect", "of": {"defect": "Gd on Cd's site"}, "method": {"name": "r²SCAN+rVV10 supercell at one k-point, searched from several starting structures in PBEsol, corrected for its size, and set against HSE06's band edges, with the 4f electrons of Gd held in the core, as many as Gd³⁺ has", "program": "VASP 6.6.1, with our DFT code for the band edges and the permittivity, and pydefect 0.10.1 for the correction", "known_error": "This sort of defect wasn't checked systematically, but donors' levels deeper than 0.1 eV were 0.4 eV from measured ones on average, and anion vacancies' 0.6 eV; any level at which the 4f shell of Gd gains or loses an electron is missing, and so is any charge that needs one; formation energies were 0.5 eV off for Schottky and Frenkel pairs, nearly all in halides, and a like calculation of neutral oxygen vacancies was 0.8 eV off."}, "notes": ["Charges from +1 to −1 were calculated, in a supercell of 48 atoms whose images lie 10.2 Å apart. There, at one mean-value k-point, away from Γ, VASP relaxed ten defect structures with PBEsol, and then, with r²SCAN+rVV10, the best at each charge that the defect held. A relaxation stops, often at its first step in the second functional, once it is predicted to gain under 4 meV more in the first or 8 meV in the second, and that gain is counted. One that runs out of steps may have up to 50 meV left. The size correction (after Kumagai and Oba) uses a static permittivity of 7.0 to 13.3 by axis.", "The 4f electrons of Gd are held in the core, so any band edge, level or trapping that they would bring is left out.", "The remaining notes are on the crystal's structure and ground state.", "The gap in r²SCAN+rVV10 is typically 20 to 30% too narrow, by our tests."], "caution": "Some of these results are doubtful; see the notes after them.", "values": {"host_band_gap_eV": 3.14, "stable_charges": null, "transition_levels": [{"charges": "+1/0", "above_valence_band_eV": null, "below_conduction_band_eV": null}, {"charges": "0/-1", "above_valence_band_eV": null, "below_conduction_band_eV": null}], "formation_energy_with_fermi_level_at_valence_band_top_eV": {"+1": -0.08, "0": null, "-1": 5.39}, "formation_energy_with_fermi_level_in_mid_gap_eV": null, "growth_for_these_energies": {"favours_the_defect": "most", "chemical_potentials_from_elements_at_0_K_eV": {"Gd": -3.24, "Cd": 0.0}, "in_equilibrium_with": ["elemental Cd", "solid CsYSe₂ (structure by analogy)", "solid CsY₃Se₅ (structure by analogy)", "solid CsGdCdSe₃"]}, "unpaired_electrons_outside_4f_shells": {"+1": 0, "0": 1, "-1": 0}}, "structure": {"cell": {"a": 4.247, "b": 15.82, "c": 11.094}, "sites": [["Cs", "4c", 0, 0.2571, 0.25], ["Y", "4a", 0, 0, 0], ["Cd", "4c", 0, 0.5431, 0.25], ["Se", "4c", 0, 0.9407, 0.25], ["Se", "8f", 0, 0.379, 0.5444]], "relaxed_in": "r²SCAN+rVV10", "starting_structure": "a measured one from the Crystallography Open Database"}, "ground_state": {"method": "r²SCAN+rVV10", "program": "our DFT code", "energy_above_hull_meV_per_atom": 0, "magnetic_order": "none"}, "notes_on_the_results": {"notes": ["Aligned by the mean electrostatic potential, HSE06's valence-band top lies 0.28 eV below r²SCAN+rVV10's, and its conduction-band bottom 0.19 eV above r²SCAN+rVV10's, whose gap is 2.66 eV with the supercell's settings. Unless it is said below, a deep level stays put while those edges move, so its depth changes by that edge's shift.", "The charges' crossing (+1/−1) lies 2.74 eV above the valence-band top.", "At a charge of +1, it has 4 Se at 2.69 Å, where Cd had 4 Se at 2.59 to 2.67 Å, and lies 0.3 Å off the site. At a charge of −1, it has 4 Se at 2.74 to 2.78 Å, where Cd had 4 Se at 2.59 to 2.67 Å, and lies 0.3 Å off the site. At a charge of 0 the defect has the localised electron. 37% of its orbital is on one Gd, with 45% in all on four Y nearby. The Gd's 6 bonds to Se, of 2.69 to 3.91 Å, change by between −0.05 and +0.05 Å. Farther out, four Y at 3.66 Å move most, by 0.08 Å.", "The following capture's numbers are only for information, and aren't settled, since the energy of one of its two charges isn't. At a charge of 0 the defect can capture a hole from the valence-band top, which frees 2.37 eV. The atoms then move, by 2.3 amu^½ Å in mass-weighted distance, and give 0.37 eV to phonons, so the emission peaks at 1.99 eV. Of that relaxation, 0.18 eV is the correction for the cell's size, mostly for the ions' polarisation beyond it. The motion and its forces are only those within the cell. By the forces that set off that motion, the phonons' mean energy is 22 meV, and so the Huang–Rhys factor is 17. That makes the band 0.21 eV wide at half its height in the cold, and 0.34 eV at 300 K. The two states' parabolas cross 2.7 eV up, which is the classical barrier to capture without light. Any error in HSE06's gap passes into these energies.", "At a charge of 0 the electron is loosely trapped. In our tests such ones came out up to 1.1 eV deeper than in HSE06, so that charge's energy and levels aren't settled. That charge may be the lowest in mid-gap, so the energy there isn't settled.", "These numbers aren't settled, and are only for information. The charges that came out stable are +1, 0 and −1. With the Fermi level at the valence-band top, the formation energy came out at 2.29 eV at a charge of 0. A localised carrier's energy is from an orbital of the distorted cell without it, and moves with its band edge from r²SCAN to HSE06. Counted from the valence-band top, the runs put the level (+1/0) at 2.37 eV and the level (0/−1) at 3.11 eV. In mid-gap the formation energy came out at 1.49 eV.", "With the Fermi level less than 0.08 eV above the valence-band top its energy is below zero, so it would form until it had pushed the Fermi level back.", "Only the nearest neighbours are listed, so longer bonds may be left out. HSE06 often makes so wide a gap too narrow, by a few tenths of an eV or, in the widest, by over 2 eV, so levels may lie further from one edge or both than is given, and one just inside the true gap may be missed. The edges' error also passes into the formation energies of charged states, and of those with a shallow or localised carrier."]}, "run_times": {"this_property": ["Our DFT code, r²SCAN single point, 2 runs (12 atoms): 15 s (24 k-points) and 19 s (120 k-points) on 4 vCPUs (AMD EPYC).", "Our DFT code, r²SCAN single point with band energies (12 atoms, 24 k-points, bands at 49 k-points): 9 s on 16 vCPUs (Intel Xeon).", "Our DFT code, r²SCAN single point with band energies (12 atoms, 24 k-points, bands at 8 k-points): 12 s on 4 vCPUs (AMD EPYC).", "Our DFT code, HSE06 single point with band energies (12 atoms, 24 k-points, bands at 1 k-point): 77 s on 16 vCPUs (AMD EPYC).", "Our DFT code, r²SCAN single point with band energies (12 atoms, 81 k-points, bands at 4 k-points): 21 s on 4 vCPUs (Intel Xeon).", "Our DFT code, r²SCAN DFPT Γ-point phonons, permittivity and Born charges with their ground state (12 atoms, 40 k-points, further k-points of its own for the field's response): 59 s on 16 vCPUs (AMD EPYC).", "pydefect, finite-size charge corrections, 15 runs: 1 to 4 s each on 4 vCPUs, summing to 27 s.", "Its runs, timed or not, include those on the perfect crystal, and any on an element, but not those behind its hull of competing phases."]}}